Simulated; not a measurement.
{"formula": "Pt8Zn", "space_group": "I4/mmm", "property": "optical response and colour of a metal", "method": {"name": "r²SCAN", "program": "dft", "known_error": "In our tests on 21 metals, its reflectance near 633 nm missed the measured one by 4 percentage points in the median, but by 19 to 28 in copper, TiN and AuAl₂, and in an earlier test by 38 in VN."}, "notes": ["The spectrum is that of independent particles, without local fields or spin–orbit coupling. The free electrons' damping isn't calculated, but taken as 0.1 eV. The transitions between bands are smeared by 0.1 eV, and their lifetimes, which would smooth peaks and dips, are left out.", "A reflectance is a flat surface's at normal incidence, and the colour is that of its mirror reflection in daylight. They and ε are means over polarisations. The film is free-standing and has that mean ε, and the sunlight is AM1.5G. The sphere is far smaller than the wavelength, and a value for a range is a mean over photon energy.", "The lowest plasmon is taken as the first energy at which ε₁ rises through zero with an ε₂ under 2, or under 5 if that zero is sharp."], "values": {"unscreened_plasma_energy_of_free_electrons_eV": 6.49, "least_unscreened_plasma_energy_over_polarisations_eV": 6.35, "polarisation_of_plasmon_and_onset": "none, as they are those of the mean ε", "lowest_plasmon_eV": null, "interband_onset_eV": null, "reflectance_percent": {"450 nm": 65, "550 nm": 71, "633 nm": 73, "650 nm": 74}, "permittivity_at_633_nm": {"ε1": -18, "ε2": 22}, "interband_ε2": {"0.5 eV": 137, "0.75 eV": 73, "1 eV": 49, "1.25 eV": 35, "1.5 eV": 27, "2 eV": 21, "3 eV": 12, "5 eV": 5.1}, "plasmonic_quality_−ε1/ε2_at_633_nm": 0.82, "colour_CIELAB": {"L*": 88, "a*": 0, "b*": 5, "C*": 5}, "sunlight_absorbed_by_an_opaque_piece_percent": 24, "daylight_through_a_10_nm_film_percent": 20, "width_of_hyperbolic_range_eV": 0.0, "absorption_of_a_small_sphere_in_water_um2_per_um3": {"400 to 700 nm": 13, "700 to 1350 nm": 2.5}, "mean_interband_ε2_from_800_to_2500_nm": 57}, "structure": {"cell": {"a": 8.316, "c": 3.918}, "sites": [["Pt", "8h", 0.3366, 0.3366, 0], ["Pt", "8i", 0.3296, 0, 0], ["Zn", "2a", 0, 0, 0]], "relaxed_in": "r²SCAN", "starting_structure": "a calculated one from the Open Quantum Materials Database"}, "ground_state": {"method": "r²SCAN", "program": "dft", "energy_above_hull_meV_per_atom": 10, "magnetic_order": "none"}, "notes_on_the_results": {"notes": ["The free electrons' plasma energy is 6.49 eV (6.3 across c and 6.8 along c). The mean ε₁ first rises through zero at 6.05 eV, but with an ε₂ of 4.0 that is too damped to count as a plasmon. With such a loss a zero counts only if its width is under a fifth of its energy, and this one's width is 5.47 eV. The mean ε has no plasmon up to 24 eV.", "The mean ε₂ of the transitions between bands is already over 1 at 0.3 eV, the lowest energy that is looked at, so no onset is given.", "At 633 nm, depending on the polarisation, it reflects 71% across c and 77% along c, a contrast of 6 points.", "The absorption of a small sphere of it in water has no strong, clear peak between 0.5 and 5 eV, but rises to 99 μm² per μm³ by 5 eV. The sphere's plasmon needs ε₁ near −3.5 and a small ε₂."]}, "run_times": {"this_property": ["r²SCAN single point with independent-particle optics (9 atoms, 648 k-points, 164 bands, k·p interpolation between the k-points): 2.3 min on 4 vCPUs (AMD EPYC)."]}}